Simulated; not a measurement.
{"formula": "Zn4Ga", "space_group": "R-3m", "property": "Bader charges", "method": {"name": "r²SCAN, with Bader's analysis of the density", "program": "our DFT code", "known_error": "In our tests on over 100 crystals, our DFT code's and VASP's mean charges of an element differed by 0.01 e in the median, and by about 0.3 e at most, in perchlorates, where our DFT code's match a calculation with all the electrons."}, "notes": ["A Bader charge is not an oxidation state: in a salt it's usually smaller, and in an alloy it also counts how the atoms share the space.", "Our own script averages the atoms' charges, and gives any maximum of the density on a bond between two like atoms of a non-metal or metalloid to those atoms.", "Electrons between the atoms, as in an electride, count as an atom's unless the density has a maximum there."], "values": {"mean_charges_e": {"Zn": 0.02, "Ga": -0.08}, "mean_basin_volumes_Å3": {"Zn": 14.7, "Ga": 16.4}}, "structure": {"cell": {"a": 2.876, "c": 31.519}, "sites": [["Zn", "6c", 0, 0, 0.1995], ["Zn", "6c", 0, 0, 0.4018], ["Ga", "3a", 0, 0, 0]], "relaxed_in": "r²SCAN", "starting_structure": "a calculated one from the Alexandria database"}, "ground_state": {"method": "r²SCAN", "program": "our DFT code", "energy_above_hull_meV_per_atom": 58, "magnetic_order": "none"}, "run_times": {"this_property": ["Our DFT code, r²SCAN single point with Bader charges (5 atoms, 1,352 k-points): 15 s on 4 vCPUs (AMD EPYC)."]}}